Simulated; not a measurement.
{"formula": "MgZnSe2", "space_group": "Pmc2_1", "property": "point defect", "of": {"defect": "Al on Mg's site"}, "method": {"name": "HSE06 supercell at one k-point, with the atoms held where r²SCAN+rVV10 left them after a search in PBEsol, and corrected for its size", "program": "VASP 6.6.1, with our DFT code for the band gap and the permittivities, and pydefect 0.10.1 for the correction"}, "notes": ["Charges from +1 to −1 were calculated, in a supercell of 48 atoms whose images lie 9.8 Å apart. There, at one mean-value k-point, away from Γ, VASP relaxed ten defect structures with PBEsol, and then, with r²SCAN+rVV10, the best at each charge that the defect held. A relaxation stops, often at its first step in the second functional, once it is predicted to gain under 4 meV more in the first or 8 meV in the second, and that gain is counted. One that runs out of steps may have up to 50 meV left. The size correction (after Kumagai and Oba) uses a static permittivity of 7.6 to 8.1 by axis.", "Only the nearest neighbours are listed, so longer bonds may be left out.", "The remaining notes are on the crystal's structure and ground state.", "The gap in r²SCAN+rVV10 is typically 20 to 30% too narrow, by our tests."], "caution": "Some of these results are doubtful; see the notes after them.", "values": {"host_band_gap_eV": 3.0, "stable_charges": [1, 0], "transition_levels": [{"charges": "+1/0", "above_valence_band_eV": 2.96, "below_conduction_band_eV": 0.04, "kind": "shallow donor"}]}, "structure": {"cell": {"a": 4.081, "b": 7.11, "c": 6.685}, "sites": [["Mg", "2a", 0, 0.1706, 0], ["Zn", "2b", 0.5, 0.3363, 0.4994], ["Se", "2a", 0, 0.1738, 0.3841], ["Se", "2b", 0.5, 0.3436, 0.8662]], "relaxed_in": "r²SCAN+rVV10", "starting_structure": "a calculated one from the Alexandria database"}, "ground_state": {"method": "r²SCAN+rVV10", "program": "our DFT code", "energy_above_hull_meV_per_atom": 27, "magnetic_order": "none"}, "notes_on_the_results": {"notes": ["VASP then ran HSE06 on three of the defect's structures and on the perfect cell, with the atoms held. Those are the states that were stable in r²SCAN or might become so, and the hybrid hasn't tested any other charge. The valence-band top is the perfect cell's highest level, moved by r²SCAN's step from its k-point to the true top, and the gap of 3.0 eV is HSE06's by our DFT code.", "As the Fermi level rises through the gap, the defect's charge goes from +1 to 0. (+1/0) is shallow: no deeper state of its electron was found, and a hydrogen-like model with a calculated band mass of 0.18 free-electron masses binds it by roughly 0.04 eV. No negative state was found to be stable in the gap (though the crossing (+1/−1) lies only 0.24 eV inside the conduction band).", "Counting from the valence-band top, the study from r²SCAN+rVV10's energies, in the same gap, has (+1/0) shallow, about 0.04 eV from the conduction-band bottom by a hydrogen-like model.", "At a charge of +1, it has 4 Se at 2.42 Å, where Mg had 4 Se at 2.56 Å.", "A shallow level's depth isn't the hybrid's own, since the model takes its mass and permittivity from the study in r²SCAN. HSE06 often makes so wide a gap too narrow, by a few tenths of an eV or, in the widest, by over 2 eV, so levels may lie further from one edge or both than is given, and one just inside the true gap may be missed.", "Another form of this crystal is 3 meV per atom lower, so this one may be unstable to a distortion that this supercell can't hold."], "on_the_method": {"known_error": "Twenty donors' levels were 0.13 eV from measured ones on average, but the eight deeper than 0.1 eV were 0.3 off and the worst 1.2."}}, "run_times": {"this_property": ["Our DFT code, r²SCAN single point, 2 runs (8 atoms): 7 s (54 k-points) and 10 s (192 k-points) on 4 vCPUs (AMD EPYC).", "Our DFT code, r²SCAN single point with band energies, 2 runs (8 atoms, 54 k-points): 8 s (bands at 4 k-points) and 16 s (bands at 78 k-points) on 4 vCPUs (AMD EPYC).", "Our DFT code, HSE06 single point (8 atoms, 54 k-points): 43 s on 16 vCPUs (Intel Xeon).", "Our DFT code, r²SCAN single point with band energies (8 atoms, 108 k-points, bands at 4 k-points): 7 s on 4 vCPUs (AMD EPYC).", "Our DFT code, r²SCAN DFPT Γ-point phonons, permittivity and Born charges with their ground state (8 atoms, 90 k-points, further k-points of its own for the field's response): 95 s on 16 vCPUs (Intel Xeon).", "pydefect, finite-size charge corrections, 14 runs: 2 to 3 s each on 4 vCPUs (AMD EPYC), summing to 31 s.", "Its runs, timed or not, include those on the perfect crystal, and the semilocal search for the defect's structures."]}}